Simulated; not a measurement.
{"formula": "Mg3Co2Al7", "space_group": "C2/c", "property": "plasma frequency and Fermi velocity", "method": {"name": "r²SCAN", "program": "The DFT code and BoltzTraP2 26.3.1", "known_error": "In our tests on 28 metals, its plasma frequencies missed the measured ones by 13% in the median and were mostly too high, most of all in the magnets Fe and FeSn, at 1.7 and 2.6 times the measured."}, "notes": ["BoltzTraP2 interpolated the bands from 1161 irreducible k-points. The sums over the Fermi surface are at 300 K, without spin–orbit coupling. The plasma frequency is Drude's, unscreened. All electrons are taken to have one mean free path λ, which isn't calculated. Correlations that make electrons heavier are left out.", "The remaining notes are on the crystal's structure and ground state.", "r²SCAN puts the magnetic metals Cr, Fe and Co too low in energy beside many of their compounds, so one that has been made can seem unstable, most of all where that element is among its competing phases."], "values": {"plasma_frequency_eV": 3.06, "rms_fermi_velocity_1e5_m_per_s": 4.1, "resistivity_times_mean_free_path_1e-16_ohm_m2": 23.4, "lowest_plasma_frequency_eV": 2.57, "highest_plasma_frequency_eV": 3.54, "resistivity_times_mean_free_path_along_best_axis_1e-16_ohm_m2": 19.4, "resistivity_times_mean_free_path_along_worst_axis_1e-16_ohm_m2": 30.7}, "structure": {"cell": {"a": 9.061, "b": 9.386, "c": 9.468, "beta": 94.38}, "sites": [["Mg", "4e", 0, 0.1579, 0.25], ["Mg", "8f", 0.2132, 0.4425, 0.3054], ["Co", "8f", 0.2432, 0.2762, 0.8523], ["Al", "4e", 0, 0.7477, 0.25], ["Al", "8f", 0.08, 0.3769, 0.0161], ["Al", "8f", 0.1173, 0.0821, 0.97], ["Al", "8f", 0.216, 0.3413, 0.5992]], "relaxed_in": "r²SCAN", "starting_structure": "a guess, made by putting other elements into another crystal's structure, and relaxing or resizing it with learned potentials"}, "ground_state": {"method": "r²SCAN", "program": "dft", "energy_above_hull_meV_per_atom": 66, "magnetic_order": "none"}, "notes_on_the_results": {"notes": ["The plasma frequency is 3.54 eV at 5° from a, 3.00 along b and 2.57 at 5° from the normal to the ab plane, with a root mean square of 3.06. On their own k-mesh, these sums have 0.36 states per eV and atom at the Fermi level.", "The resistivity times λ is 19.4 × 10⁻¹⁶ Ω m² at 7° from a, 22.8 along b and 30.7 at 7° from the normal to the ab plane, with a harmonic mean of 23.4."]}, "run_times": {"this_property": ["r²SCAN single point with band energies, 8 runs (24 atoms, 120 k-points): from 17 s (bands at 57 k-points) to 50 s (bands at 580 k-points) on 16 vCPUs, summing to 4.8 min.", "BoltzTraP2, band interpolation and Boltzmann transport, 4 runs (24 atoms, 9 bands): from 2 s (57 irreducible k-points) to 7 s (1,161 irreducible k-points) on 4 vCPUs (Intel Xeon), summing to 14 s.", "Together these used 78 vCPU-minutes."]}}